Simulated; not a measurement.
{"formula": "HoIr", "space_group": "Pm-3m", "property": "relaxed structure and ground state", "method": {"name": "r²SCAN", "program": "VASP 6.6.1", "in_general": "The crystal is relaxed with density functional theory in VASP, a plane-wave PAW code, using r²SCAN, a meta-GGA functional, with spin. DFT starts from a learned potential's guess (PET-MAD or PET-OMat) where that lies near the starting structure, and from the starting structure too where the guess goes far. A few collinear magnetic orders are tried wherever a moment survives, and the relaxation keeps the starting symmetry unless such an order lowers it. All this is at 0 K, for perfectly ordered crystals, without zero-point energy, spin–orbit coupling, a Hubbard U or long-range dispersion forces. VASP gives the energies, forces and stresses, and our own optimiser moves the atoms and the cell, with the stress corrected for the finite cutoff.", "caveats": ["Holding 4f in the core leaves false steps in formation energy. Beyond La's own error against measurement, our sesquioxides in plain r²SCAN are bound too weakly by 0.4 eV for each Pr, 0.2 for Nd and 0.1 for Sm, Gd or Lu, and too strongly by 0.1 for Tb to Er and 0.25 for Tm.", "The steps are smaller in halides and alloys. The energy above competing phases mostly cancels these steps. A frozen 4f shell overstates the lanthanides' contraction. In our r²SCAN tests against measured cells, insulators' volumes were typically 2% too large with Pr or Nd and 1 to 2% too small with Dy to Tm, against 0.5% too large with Y, La or Lu.", "Our PAW files hold the 4f electrons of Ho in the core, as those of a trivalent ion, so its 4f moments and levels are left out unless a method treats that shell by name."]}, "notes": ["Ho is calculated as trivalent, with its 4f electrons held in the core, so their moment and levels are left out.", "Holding 4f in the core leaves false steps in formation energy. Beyond La's own error against measurement, our sesquioxides in plain r²SCAN are bound too weakly by 0.4 eV for each Pr, 0.2 for Nd and 0.1 for Sm, Gd or Lu, and too strongly by 0.1 for Tb to Er and 0.25 for Tm. The steps are smaller in halides and alloys. The energy above competing phases mostly cancels these steps. A frozen 4f shell overstates the lanthanides' contraction. In our r²SCAN tests against measured cells, insulators' volumes were typically 2% too large with Pr or Nd and 1 to 2% too small with Dy to Tm, against 0.5% too large with Y, La or Lu."], "structure": {"cell": {"a": 3.39}, "sites": [["Ho", "1a", 0, 0, 0], ["Ir", "1b", 0.5, 0.5, 0.5]], "relaxed_in": "r²SCAN", "starting_structure": "a measured one from the Crystallography Open Database", "before_relaxation": {"space_group": "Pm-3m", "cell": {"a": 3.383}, "sites": [["Ho", "1a", 0, 0, 0], ["Ir", "1b", 0.5, 0.5, 0.5]]}}, "values": {"volume_Å3_per_atom": 19.48, "density_g_per_cm3": 15.22, "band_gap_eV": 0.0, "magnetic_order_without_4f_moments": "antiferromagnetic", "net_spin_moment_without_4f_moments_μB_per_formula_unit": 0.0, "largest_atomic_spin_moment_without_4f_moments_μB": 0.21}, "measured": ["Measured at an unlisted temperature: a = 3.383 Å (Acta Crystallographica 18, 837, 1965; COD 2310186). The relaxed volume is 0.6% larger."], "notes_on_the_results": {"notes": ["Relaxed HoIr: space group Pm-3m, 2 atoms in the primitive cell, 19.48 Å³ per atom, 15.22 g/cm³", "Neighbours: Ho has 8 Ir at 2.94 Å and 6 Ho at 3.39 Å. Ir has 8 Ho at 2.94 Å and 6 Ir at 3.39 Å.", "Formation energy: −0.956 eV per atom, from hcp Ho (space group P6_3/mmc) and fcc Ir (space group Fm-3m).", "Magnetism: undecided, since the lowest states are too close to rank with confidence. The results here are for one of them, which is antiferromagnetic, with no net moment. Spins are opposed in 1/3 of the Ir–Ir pairs at 3.39 Å and in 2/3 at 4.79 Å. The spins form alternating (100) layers, 3.4 Å apart. The moments within atomic spheres, whose radii are about 0.4 of each atom's shortest bond and so grow with it, are Ir ±0.21 μB. DFT often gives a metal weak moments that the real one lacks, so these may not be real. Ho's 4f moment is left out, since its 4f electrons are held in the core.", "This is the lowest state found from five collinear starts. On the structure relaxed from parallel spins, rougher runs with fewer k-points give the states these energies in meV per Ir, by the share of Ir–Ir pairs that are opposed: this order (1/3 at 3.39 Å), −2.3; parallel, 0. With each relaxed and with the full k-points, this state lies 3.1 meV per Ir below parallel spins.", "This order strains the crystal by up to 1.0%, which is averaged out in the structure above.", "Band gap (r²SCAN): none, as the valence and conduction bands overlap, by at least 0.46 eV. The density of states at the Fermi level, averaged over about 0.1 eV, is 0.26 per eV per atom."]}, "run_times": {"this_calculation": ["VASP, r²SCAN single point, 9 runs (light settings): from 17 s (2 atoms, 108 k-points, spin-polarised) to 2.8 min (4 atoms, 512 k-points, spin-polarised) on 4 vCPUs (AMD EPYC), summing to 13 min.", "The learned potential PET-OMat, finite-difference Hessian to precondition DFT's relaxation, 6 runs: from 8 s (4 atoms) to 10 s (2 atoms) on 4 vCPUs (AMD EPYC), summing to 55 s.", "VASP, r²SCAN relaxation, 2 runs (2 atoms, 1,372 k-points, spin-polarised, 2 steps): 65 to 71 s each on 4 vCPUs (AMD EPYC).", "VASP, r²SCAN relaxation, 4 runs (spin-polarised): from 65 s (2 atoms, 2,916 k-points, 2 steps) to 6.5 min (4 atoms, 1,728 k-points, 3 steps) on 16 vCPUs, summing to 12 min.", "VASP, r²SCAN single point with band energies (4 atoms, 1,728 k-points, bands at 733 k-points, spin-polarised): 4.9 min on 16 vCPUs (Intel Xeon).", "Together these used 5.5 vCPU-hours."]}}